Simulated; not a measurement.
{"formula": "ZrAl3", "space_group": "Pm-3m", "property": "surface energy and work function", "of": {"face": "(1 1 1)", "termination": "ZrAl3, with ZrAl3 at 2.36 Å beneath it as cut"}, "method": {"name": "r²SCAN on a slab", "program": "dft", "known_error": "In our r²SCAN tests, work functions were 0.2 eV too low on average and up to 0.7 (37 faces of 16 crystals), and five elements' mean surface energies within 21% of measurement; compounds' are untested."}, "notes": ["The surface stress is rough: in our test on one face of a metal, it went from 0.8 to 1.9 N/m with the mesh and the thickness.", "The cut breaks 20.8 Al–Al (2.89 Å) and 20.8 Zr–Al (2.89 Å) bonds per nm², for the two new faces together.", "The slab is bare and stoichiometric. A learned potential (PET-OMat) chose its cut and starting positions, from which r²SCAN relaxed it. A reconstruction may have been missed, and no other thickness was tried.", "The remaining notes are on the crystal's structure and ground state.", "A real form can lie above another if it is made at high pressure or temperature. DFT can also misrank two forms, as r²SCAN puts rutile above anatase, and hcp Co above bcc."], "values": {"surface_energy_J_per_m2": 1.09, "work_function_eV": 4.39, "tensile_surface_stress_averaged_over_directions_N_per_m": 2.5, "outer_atoms_move_out_from_slab_middle_A": {"Al": 0.2, "Zr": -0.1}}, "measured": ["Measured on ZrAl3 (phase not stated): work function 3.31 eV (1400 K, approximate)."], "structure": {"cell": {"a": 4.086}, "sites": [["Zr", "1a", 0, 0, 0], ["Al", "3c", 0, 0.5, 0.5]], "relaxed_in": "r²SCAN", "starting_structure": "a calculated one from the Materials Project", "slab": {"atoms": 28, "thickness_A": 16.5, "surface_cell": {"a": 5.78, "b": 5.78, "gamma": 60.0}}}, "ground_state": {"method": "r²SCAN", "program": "dft", "energy_above_hull_meV_per_atom": 24, "magnetic_order": "none"}, "notes_on_the_results": {"notes": ["The remaining notes are on the crystal's structure and ground state.", "The crystal lies 24 meV per atom above another structure of this formula, a measured one (COD 2100751) in space group I4/mmm."]}, "run_times": {"this_property": ["The learned potential PET-OMat, first guess at the structure, which DFT may not use (4 atoms): 9 s on 4 vCPUs (AMD EPYC).", "The learned potential PET-OMat, screening and relaxations of candidate slabs, 3 runs (at most 112 atoms): from 21 s (1 face) to 76 s (8 faces) on 16 vCPUs, summing to 2.1 min.", "r²SCAN relaxation in a fixed cell (28 atoms, 49 k-points, cell with vacuum, 5 steps): 10 s on 16 vCPUs (AMD EPYC).", "r²SCAN single point (28 atoms, 100 k-points, cell with vacuum): 6 s on 16 vCPUs (AMD EPYC).", "r²SCAN single point (4 atoms, 2,800 k-points): 21 s on 4 vCPUs (Intel Xeon 6975P-C).", "r²SCAN relaxation in a fixed cell, 4 runs (cell with vacuum): from 14 s (16 atoms, 81 k-points, 5 steps) to 45 s (40 atoms, 35 k-points, 4 steps) on 16 vCPUs, summing to 1.7 min.", "r²SCAN single point, 4 runs: from 10 s (4 atoms, 3,136 k-points) to 32 s (8 atoms, 1,610 k-points) on 4 vCPUs (AMD EPYC), summing to 91 s.", "r²SCAN single point, 3 runs (cell with vacuum): from 14 s (20 atoms, 140 k-points) to 43 s (40 atoms, 70 k-points) on 16 vCPUs (AMD EPYC), summing to 86 s.", "Together these used 96 vCPU-minutes.", "These runs were for 5 cuts of its faces together."]}}